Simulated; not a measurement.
{"formula": "SrMgIn2", "space_group": "Pnma", "property": "relaxed structure and formation energy", "method": {"name": "r²SCAN", "program": "dft", "known_error": "On alloys and other crystals with few anions or none in our tests, it missed measured formation enthalpies by 0.05 eV per atom and volumes by 1.5% on average. Its competing phases and elements may have used any of our builds. Put on one zero, their energies agreed within 0.13 meV per atom in nine of ten, but about one magnetic run in fifty ended in another state."}, "notes": ["A learned potential took the relaxation's first steps, and DFT finished it. No distortion of lower symmetry was looked for, except any that an order of spins or orbitals brings, so the crystal may be unstable against one.", "The hull is built from a list of measured and predicted phases of these elements, in the same method. Most of those were relaxed by a learned potential and then loosely by DFT, which in a few left the potential's cell as it was.", "The states at the Fermi level are averaged over about 0.1 eV.", "A label such as In1 counts that element's sites, in the structure's order.", "The formation energy is relative to fcc Sr (ferromagnetic in r²SCAN, unlike the real metal; the moments lower that metal by about 8 meV per Sr atom), hcp Mg and tetragonal In."], "values": {"formation_energy_eV_per_atom": -0.446, "energy_above_hull_meV_per_atom": 25, "cohesive_energy_eV_per_atom": 2.52, "band_gap_eV": 0.0, "states_at_fermi_level_per_eV_per_atom": 0.31, "unenhanced_sommerfeld_coefficient_mJ_per_K2_per_mol_of_atoms": 0.73, "density_g_per_cm3": 5.08, "volume_Å3_per_atom": 27.91, "magnetic_order": "none", "dimensions_of_bonding": 3, "is_polar": false, "nearest_neighbours_Å": {"Mg–In": 2.99, "In–In": 3.02, "Sr–In": 3.34}, "neighbours": {"Sr": "9 In at 3.34 to 3.88 Å and 5 Mg (1 at 3.65, 2 at 3.67 and 2 at 3.86 Å)", "Mg": "5 In (1 at 2.99, 2 at 3.05 and 2 at 3.16 Å), 2 Mg at 3.43 Å and 5 Sr (1 at 3.65, 2 at 3.67 and 2 at 3.86 Å) [distorted cuboctahedron]", "In1": "3 In (2 at 3.02 and 1 at 3.14 Å), 2 Mg at 3.05 Å and 5 Sr (2 at 3.34, 2 at 3.63 and 1 at 3.88 Å)", "In2": "3 Mg (1 at 2.99 and 2 at 3.16 Å), 3 In (2 at 3.02 and 1 at 3.14 Å) and 4 Sr (1 at 3.43, 2 at 3.44 and 1 at 3.73 Å)"}, "lowest_mixture_of_other_formulas": [{"formula": "SrMg2In2", "space_group": "I4/mmm", "share_of_atoms": 0.625, "formation_energy_eV_per_atom": -0.382, "structure_is_from": "the Materials Project"}, {"formula": "SrIn2", "space_group": "P6_3/mmc", "share_of_atoms": 0.375, "formation_energy_eV_per_atom": -0.621, "structure_is_from": "the Materials Project"}], "energy_above_that_mixture_meV_per_atom": 25}, "structure": {"cell": {"a": 7.824, "b": 4.928, "c": 11.583}, "sites": [["Sr", "4c", 0.214, 0.25, 0.1714], ["Mg", "4c", 0.4549, 0.25, 0.9013], ["In", "4c", 0.0726, 0.25, 0.8501], ["In", "4c", 0.2812, 0.25, 0.4641]], "relaxed_in": "r²SCAN", "before_relaxation": {"source": "a calculated one from the Alexandria database", "space_group": "Pnma", "cell": {"a": 7.844, "b": 4.985, "c": 11.603}, "sites": [["Sr", "4c", 0.2147, 0.25, 0.1706], ["Mg", "4c", 0.4554, 0.25, 0.9018], ["In", "4c", 0.0736, 0.25, 0.8476], ["In", "4c", 0.2824, 0.25, 0.4644]]}}, "notes_on_the_results": {"notes": ["Learned potentials relaxed some other structures of this formula and put them higher, and DFT didn't calculate them. The nearest is in space group Fm-3m, and is estimated to lie about 85 meV per atom higher.", "The relaxed crystal is itself among the listed phases, one from Alexandria.", "No moments survive from a start with parallel spins."]}, "run_times": {"relaxation_and_ground_state": ["The learned potential PET-MAD, first guess at the structure, which DFT may not use (16 atoms): 13 s on 4 vCPUs (AMD EPYC).", "r²SCAN single point, 2 runs (16 atoms): 19 s (105 k-points, light settings) and 30 s (24 k-points, spin-polarised) on 4 vCPUs (AMD EPYC).", "r²SCAN single point, 2 runs (16 atoms): 11 s (105 k-points, spin-polarised, light settings) and 13 s (210 k-points) on 16 vCPUs (AMD EPYC).", "r²SCAN relaxation (16 atoms, 96 k-points, 6 steps): 31 s on 16 vCPUs (AMD EPYC).", "r²SCAN single point with band energies (16 atoms, 96 k-points, bands at 108 k-points): 23 s on 16 vCPUs (AMD EPYC).", "Together these used 25 vCPU-minutes."]}}